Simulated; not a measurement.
{"film": "amorphous Ga–Zn oxide (Ga:Zn = 1:5)", "defect": "a doubly ionised oxygen vacancy", "series": "Oxygen vacancies in whole cells of amorphous In–Ga–Zn oxides, from film to film", "method": "Plane-wave PAW DFT in our DFT code, at the one k-point (¼, ¼, ¼) and at the film's own fixed lattice. r²SCAN found the structures, with the middle of a smooth cutoff at 330 eV in the searches and then at 540 eV. HSE06, DD-PBE0 and HISS are single points at those structures, at 510 eV. DD-PBE0 has 1/ε∞ = 0.288 of exact exchange, by the film's calculated ε∞, and HISS is a double range-separated hybrid. An even number of electrons was relaxed without spin, and then tested for a lower magnetic state in r²SCAN, but not in the hybrids. \"HSE06, relaxed\" has each structure converged again in HSE06. The search alone was at the k-point (½, ½, ½). A site is named by the metals about its O in the perfect film. A vacancy's site is the O's place that is left over when all O are matched to those by the least movement. The vacancy was relaxed at every O, and again with each near O halfway into it. Further starts came from a learned potential, which relaxed nine hard shakes at every O, and annealed the 16 lowest sites for 16 ps at up to 900 K. The neutral vacancy was relaxed at every O and about the lowest ionised forms, with metals drawn together, but had no anneal of its own, which may raise the level. A neutral form counts only if it keeps its electrons, though one that gives them to the conduction band may lie lower. A minimum or a hop wasn't kept if its atoms that move over 0.5 Å (16 or more, for a neutral form) form a chain across the cell, and so join their own images. A glass can relax for good when it's disturbed. So at low or limiting minima the defect was undone and the film relaxed, and any gain of over 0.05 eV was added back there, and at each minimum that is nearer to that film than to the first. That test can miss a gain, so a low site may still owe some of its depth to one. It can also find a gain that a form hadn't taken, which puts that form too high. A vacancy's O was put back in its own place and in other holes, 24 of them for the lowest sites. A minimum's chain across the cell was counted from the first film. But once the search had ended, up to two refused minima of charge +2 were tested further, if they lay over 0.05 eV under the lowest and had no chain as counted from a film that had relaxed for good. Each was kept if it stayed that low after more tests for a gain, and also after allowing for its change against plain vacancies in a cell four times as large. A gain that those tests found was also added back at any kept minimum that is nearer to its film than to every earlier one. The table's energies are r²SCAN single points at 540 eV on the search's structures. An O's lowest minimum may also be one that the search for hops came upon, and the low sites were searched hardest. The cell's lowest were relaxed again at 540 eV. A linear fit of ours, of the hybrids' energies to interatomic distances, then picked any further minima of charge +2 that a hybrid might put under the lowest, and up to three of those were converged too. One was passed over if it lay in another relaxed film, or if its own or a neighbour's undoing showed a gain in r²SCAN, or by that fit one of over half its depth in a hybrid. No value is the fit's. A formation energy has the Fermi level at the same method's conduction edge, with the atoms at rest, counts O from ½O₂ and H from ½H₂, and has Kumagai and Oba's correction for a charge's images, as the mean over the cell's converged structures at that charge. The level is the Fermi level at which the lowest forms that were found at the two charges tie, wherever they lie in the cell. It's counted from that edge, so one in the gap is negative. Lengths, charges and harmonic wavenumbers are r²SCAN's. In, Ga and Zn count as bonded to O within 2.65, 2.35 and 2.5 Å, and to H within 2.45, 2.2 and 2.25. A bond to O is broken or made if it passes that by 0.15 Å on both sides.", "film's_making": "The film is modelled by 7 cubic, periodic and stoichiometric cells of 150 atoms, with no surface and no hydrogen of their own. A learned potential cooled each from a melt, at 30 K/ps from 1,900 to 700 K, at no pressure. Most compositions were cooled more slowly, but those like this one then tend to crystallise. 1 more of this film's cells was dropped for beginning to crystallise. r²SCAN relaxed the cells to zero pressure, though a cube keeps a shear stress of about 1 GPa, and aged them: it put a vacancy (neutral, and +2) or a proton at each O, or a hydride beside each metal atom, relaxed, undid that and relaxed again, and kept any form that was over 0.04 eV lower with no O–O or metal–metal bond. A wider search can still find lower ones. A sputtered or ALD film isn't made so, and its structure may differ.", "known_errors": "In six cells of different compositions, r²SCAN's search for the ionised vacancy went on with more starts at every O, about 65% more hops and a longer anneal at 1,000 K, which lowered the lowest site in two, by 0.05 and 0.15 eV (2 and 10% of the long-range barrier). None of those cells was of lowered density. A minimum that is nearer to several relaxed films than to the first takes the greatest of their gains, which may be too much. At the search's own sites every method takes r²SCAN's gain, which the lowest has in about a third of the cells. Some of a site's depth in a hybrid may be a gain of the film's that r²SCAN lacks. The remaining tests were of defects at single sites in such films. Forms in five compositions were relaxed again in cells eight times as large, in r²SCAN at the lower cutoff and with no new search. Some bare vacancies then gave their electrons to the band, and fell by 0.4 to 1.5 eV (30% of r²SCAN's gap or more), so the small cell can hold forms that a film wouldn't. They were all three neutral ones whose filled level lay within 0.3 eV of the conduction edge, three of 13 from there to 0.7, and seven of nine at +1 within 0.6, but none of 13 deeper forms. With electrons kept at the defect, 39 levels moved by 0.05 eV (root mean square; 4% of that gap), and 81 formation energies by 0.06, but 20 others, in which more than five atoms move over 0.5 Å, by 0.18 (15%). At the same structures, 16 r²SCAN levels differed in VASP by 0.04 eV, and 40 formation energies by 0.07 (root mean squares; 3 and 5% of the gap). From each method's conduction edge, 29 levels lay on average 0.57 eV higher in r²SCAN than in the RPA with G₀W₀'s edge, and 0.40 higher in HSE06 (19 and 14% of G₀W₀'s gap). DD-PBE0's and HISS's differed from the RPA's by 2 and 5% of it (root mean squares), though their gaps are 17% wider.", "lab_check": "We found no measured thermodynamic level or formation energy of this defect in an amorphous film, so those and their trends with composition are unchecked. In crystalline ZnO, each method makes the vacancy deep, with no stable +1 charge, as is observed. Its filled level's depth there was 32% (1.0 eV) less than its absorption peak's energy in HSE06, which misses our bar of 0.8 eV, and 9 to 11% less in DD-PBE0 and HISS. With no bar set, 53 neutral vacancies' filled levels in amorphous InGaZnO₄ were compared with the mean optical depths of states in two sorts of transistor, which were put down to vacancies only by comparison with DFT. On average HSE06's were 17 and 31% too shallow, DD-PBE0's 36 and 13% too deep, and HISS's within 15%. HSE06's gap of amorphous InGaZnO₄ is 21% under measured ones, and DD-PBE0's and HISS's are 8 to 9% over.", "cell": {"name": "cell 7", "atoms": "Ga12 Zn60 O78", "side_Å": 12.29, "film's_density_g/cm³": 5.27, "defects_per_cm³": "5e+20"}, "table_in_r²SCAN": {"columns": "the O that was taken out and its metals; after a plain relaxation, the O whose place is vacant, the furthest move of an atom in Å and the energy; and the energy of the lowest minimum that was found with the first O's place vacant. Energies are in eV, over the table's lowest.", "rows": ["72 Zn4 72 0.5 1.25 1.19", "73 GaZn2 73 1.3 2.15 2.10", "74 Zn3 74 0.6 0.54 0.54", "75 Zn4 75 1.0 0.48 0.11", "76 GaZn2 76 0.5 3.61 3.61", "77 Ga2Zn 77 1.8 1.23 1.05", "78 Zn4 78 0.8 0.95 0.91", "79 Zn4 79 1.0 1.59 1.52", "80 Zn4 80 0.7 1.87 1.85", "81 GaZn3 81 1.2 1.97 1.70", "82 GaZn3 82 1.0 1.45 1.45", "83 Zn4 83 0.6 2.38 2.29", "84 Ga2Zn2 84 0.9 2.03 1.47", "85 GaZn3 85 0.7 2.18 2.16", "86 GaZn3 86 1.0 1.86 1.86", "87 Zn3 87 0.8 1.77 1.55", "88 Ga2Zn2 92 1.9 0.97 1.00", "89 Zn4 89 1.1 1.55 1.34", "90 GaZn3 92 2.7 1.14 2.49", "91 Zn4 91 1.3 1.69 1.54", "92 GaZn3 92 0.7 1.14 0.69", "93 Zn4 114 1.8 0.50 none", "94 Zn4 94 0.9 2.44 1.94", "95 GaZn3 95 1.4 2.11 2.11", "96 Ga2Zn 96 0.8 2.80 2.39", "97 Ga2Zn 143 1.9 0.85 2.28", "98 Zn4 98 0.9 0.50 0.37", "99 Zn3 99 0.8 1.62 1.20", "100 Zn3 98 1.9 0.68 1.51", "101 Zn4 101 0.8 2.20 2.18", "102 GaZn2 102 0.8 2.13 2.03", "103 GaZn3 103 1.5 1.75 1.75", "104 Zn4 104 1.1 2.91 2.91", "105 Zn4 105 1.0 1.43 0.55", "106 GaZn3 106 1.2 1.84 1.80", "107 GaZn2 114 2.4 0.31 1.12", "108 GaZn2 108 1.1 1.13 0.83", "109 Zn4 109 0.7 1.42 1.42", "110 GaZn3 110 0.9 3.14 3.14", "111 Ga3 111 0.9 2.04 2.02", "112 Zn4 112 0.7 1.84 1.61", "113 Zn5 113 0.8 1.77 1.70", "114 Zn4 114 1.2 0.31 0.00", "115 Ga2Zn 115 0.8 3.82 3.82", "116 GaZn3 116 0.5 2.84 2.84", "117 Zn4 117 0.8 2.14 1.58", "118 GaZn3 118 1.0 1.58 1.25", "119 GaZn3 119 1.1 1.99 1.99", "120 Zn4 120 0.8 2.05 2.03", "121 Zn4 121 0.6 1.68 0.85", "122 GaZn3 122 1.1 1.50 1.35", "123 Zn5 98 1.6 0.62 1.15", "124 Zn4 124 1.1 1.27 1.27", "125 GaZn3 143 1.9 1.49 3.44", "126 Zn4 126 0.5 2.12 1.68", "127 Zn4 127 0.9 2.19 1.92", "128 Zn4 128 1.0 1.95 1.95", "129 GaZn2 129 1.4 1.85 1.85", "130 GaZn2 130 0.8 2.00 1.27", "131 GaZn3 77 2.5 1.05 3.27", "132 Zn4 132 0.9 2.34 2.07", "133 Ga3 133 1.0 1.99 1.00", "134 Zn4 134 0.8 1.28 0.50", "135 Zn4 135 0.8 1.76 1.56", "136 Zn4 136 1.0 1.91 1.91", "137 GaZn2 137 0.6 2.50 2.50", "138 Zn5 138 0.6 1.30 0.85", "139 Ga2Zn 139 1.8 2.23 1.90", "140 Zn4 74 2.8 0.54 none", "141 GaZn2 141 0.9 1.97 1.86", "142 Zn4 142 0.7 2.38 2.03", "143 Zn4 143 0.8 1.39 0.81", "144 Zn4 144 1.1 1.01 1.01", "145 Zn4 145 1.4 1.81 1.81", "146 Ga2Zn 146 1.1 2.76 2.76", "147 Zn4 147 0.8 2.22 2.11", "148 GaZn2 148 0.8 1.92 1.12", "149 GaZn2 149 1.2 0.95 0.95"], "after_a_plain_relaxation": {"mean_eV": 1.72, "standard_deviation_eV": 0.71, "mean_by_metals_eV": {"Zn3": "1.15 at 4 sites", "Zn5": "1.23 at 3 sites", "Zn4": "1.63 at 34 sites", "GaZn3": "1.81 at 16 sites", "GaZn2": "1.87 at 11 sites", "Ga2Zn": "2.28 at 6 sites"}}}, "cell's_gap_eV": {"r²SCAN": 1.29, "HSE06": 2.47, "DD-PBE0": 3.54, "HISS": 3.37, "HSE06, relaxed": 2.52}, "lowest_at_charge_+2": [{"site": "O 114 (Zn4)", "its_metals_in_the_perfect_film_(and_how_many_O_each_has)": "Zn at 1.93 Å (4 O), Zn at 1.94 Å (4 O), Zn at 2.03 Å (4 O), Zn at 2.08 Å (4 O)", "film's_change": {"furthest_move": "Zn by 1.75 Å", "move_over_0.5_Å": "12 Zn, 10 O and 1 Ga", "bonds_broken": "1 Ga–O and 9 Zn–O", "bonds_made": "1 Ga–O and 13 Zn–O"}, "atoms_within_3.5_Å_xyz": "O -2.33 -0.80 0.45; O 1.85 1.61 -0.73; Zn 0.46 2.51 0.35; O 0.19 1.68 2.05; Zn -2.43 1.15 -0.11; Ga -1.34 -2.05 1.35; Zn -1.97 -1.50 -1.44; O 0.02 -1.59 2.40; O -2.09 0.39 -1.99; O -0.85 -2.94 -0.24; Zn 1.66 -2.10 1.63; O -1.38 2.83 -0.24; Zn 3.17 0.51 0.22; O 2.68 -0.38 1.88; Zn 2.09 0.76 -2.56", "formation_energy_eV": {"r²SCAN": 2.12}, "notes": ["The site and the change that are given are counted from the first film, by which this form spans the cell. It lies nearer to a film that has itself relaxed, in which it's the vacancy of an O on Zn4, 3.2 Å from that site, and moves 4 atoms by over 0.5 Å. It was kept after the search had ended, so no hop from it or neutral form about it was tried, and the barrier and D take the search's way across, which wasn't sought in its own film.", "In r²SCAN at the search's settings it lies 0.12 eV (9% of the long-range barrier) under the lowest site that the search kept. Relaxed again in a cell four times as large, where its form may change, it falls by 0.05 eV (3%) against plain vacancies, which isn't included.", "Its own film has gained 0.58 eV in the search's r²SCAN, and at the higher cutoffs 0.57 eV in r²SCAN, 0.63 eV in HSE06, 0.69 eV in DD-PBE0 and 0.92 eV in HISS. Each method had its own gain added back, with HSE06's for relaxed HSE06. A further 0.51 eV was added in every method, for a lower film that its own or another minimum's test found. For D that gain is a free energy, with both films' vibrations, and is never under zero. The search's own sites lack those corrections, so their shares of the time don't quite compare, and for D at the edge the neutral form has the vibrations of the lowest of them."]}, {"site": "O 75 (Zn4)", "its_metals_in_the_perfect_film_(and_how_many_O_each_has)": "Zn at 1.96 Å (4 O), Zn at 1.96 Å (4 O), Zn at 2.01 Å (4 O), Zn at 2.02 Å (4 O)", "film's_change": {"furthest_move": "Zn by 1.87 Å", "move_over_0.5_Å": "5 Zn, 5 O and 1 Ga", "bonds_broken": "1 Ga–O and 5 Zn–O", "bonds_made": "1 Ga–O and 7 Zn–O"}, "atoms_within_3.5_Å_xyz": "Zn 1.42 1.43 0.02; Zn 0.43 -0.78 -2.01; O -1.10 0.29 -2.07; O 1.94 0.17 -1.43; Zn 1.01 -1.31 1.81; O 1.44 0.68 1.88; O -0.09 2.66 -0.38; Zn -1.74 1.92 -1.12; O -0.58 -0.75 2.72; Ga -0.06 1.03 2.97; O 1.88 -2.49 0.63; Zn 2.90 -1.34 -0.53; O -1.52 1.98 2.38", "formation_energy_eV": {"r²SCAN": 2.24, "HSE06": 2.46, "DD-PBE0": 3.37, "HISS": 3.23, "HSE06, relaxed": 2.5}, "notes": ["Here or in a minimum beside it the film itself has relaxed for good, for which 0.42 eV, from the search, was added to every method's energy."]}], "lowest_at_charge_0,_from_198_starts": [{"site": "O 100 (Zn3)", "trapped_electrons": {"of_the_highest_filled_level": "Zn with 2 O has 15% (and gains 0.53 e), Zn with 3 O has 13% (and gains 0.39 e), Zn with 3 O has 9% (and gains 0.27 e)", "closest_of_those_metals": "Zn–Zn at 2.45 Å, against 3.11 in the perfect film"}, "film's_change": {"furthest_move": "Zn by 0.44 Å", "bonds_broken": "1 Zn–O", "bonds_made": "1 Zn–O"}, "atoms_within_3.5_Å_xyz": "Zn -0.91 -1.12 0.12; Zn 1.38 -0.47 -0.43; Zn -0.17 1.00 1.31; O -1.23 2.35 0.36; O -2.43 -0.65 -1.04; O 2.62 0.56 0.88; Zn -2.69 1.07 -0.12; O 2.12 0.35 -2.13; O -0.88 0.11 3.03; O -1.85 -2.25 1.33; O 2.23 -2.27 -0.33; O 0.88 2.17 2.52", "formation_energy_eV": {"r²SCAN": 2.85, "HSE06": 2.69, "DD-PBE0": 2.76, "HISS": 3.03, "HSE06, relaxed": 2.68}}, {"site": "O 121 (Zn4)", "trapped_electrons": {"of_the_highest_filled_level": "Zn with 2 O has 14% (and gains 0.45 e), Zn with 3 O has 13% (and gains 0.47 e), Zn with 3 O has 8% (and gains 0.24 e)", "closest_of_those_metals": "Zn–Zn at 2.44 Å, against 3.23 in the perfect film"}, "film's_change": {"furthest_move": "Zn by 0.44 Å"}, "formation_energy_eV": {"r²SCAN": 2.94, "HSE06": 2.76, "DD-PBE0": 2.85, "HISS": 3.16, "HSE06, relaxed": 2.76}}], "level_(+2/0)_from_the_conduction_edge_eV": {"r²SCAN": 0.36, "HSE06": 0.15, "DD-PBE0": -0.28, "HISS": -0.1, "HSE06, relaxed": 0.13}, "methods_agree_on_its_sign": false, "notes": ["The defect was undone at 45 minima of charge +2, and gains of up to 1.09 eV were added back at 70 of all 501."], "run_times": ["rough r²SCAN relaxations of a search, in our DFT code, 99 runs (149 to 150 atoms): 8 to 57 s each on one H200.", "rough r²SCAN relaxations of a search, in our DFT code, 4 runs (149 atoms): 22 to 30 s each on one H100.", "relaxations with a learned potential, and not DFT, 2 runs (149 atoms): 59 s each on one shared H100.", "anneals by molecular dynamics, and relaxations with a learned potential, and not DFT, 2 runs (149 atoms): 328 to 340 s each on one shared H100.", "r²SCAN single points at the search's sites, with the search for lower states, in our DFT code, 6 runs (149 atoms): 28 to 65 s each on one H200.", "r²SCAN single points at the search's sites, with the search for lower states, in our DFT code (149 atoms): 9 s on one H100.", "r²SCAN relaxation and single point, in our DFT code, 10 runs (149 to 150 atoms): 10 to 13 s each on one H200.", "single points in HSE06, DD-PBE0, HISS, with the search for lower states, in our DFT code, 22 runs (149 to 150 atoms): 32 to 47 s each on one H200.", "HSE06 relaxation and single point, in our DFT code, 10 runs (149 to 150 atoms): 17 to 22 s each on one H200.", "single points in r²SCAN, HSE06, DD-PBE0, HISS, with the search for lower states, in our DFT code (150 atoms): 103 s on one H200.", "single points in HSE06, with the search for lower states, in our DFT code (150 atoms): 28 s on one H200.", "the whole cell's rough r²SCAN force constants, by finite differences, in our DFT code, 19 runs (149 atoms): 82 to 97 s each on one H200.", "r²SCAN saddle search and single point, in our DFT code, 12 runs (149 atoms): 11 to 17 s each on one H200.", "HSE06 saddle search and single point, in our DFT code, 12 runs (149 atoms): 18 to 34 s each on one H200.", "the molecule O₂ in each method, in our DFT code (2 atoms): 270 s on 8 vCPUs (AMD EPYC).", "r²SCAN relaxation and single point, in our DFT code, 2 runs (149 to 150 atoms): 188 to 425 s each on 8 vCPUs (AMD EPYC, Intel Xeon).", "single points in HSE06, DD-PBE0, HISS, with the search for lower states, in our DFT code, 2 runs (149 to 150 atoms): 39 s each on one H100.", "HSE06 relaxation and single point, in our DFT code (149 atoms): 18 s on one H100.", "the whole cell's rough r²SCAN force constants, by finite differences, in our DFT code, 3 runs (149 to 150 atoms): 112 to 117 s each on one H100."]}